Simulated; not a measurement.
{"material": "amorphous Hf₀.₆Mg₀.₄O₁.₆ on monolayer MoTe₂", "family": "amorphous insulators on monolayer channels", "design": {"channel": "MoTe2", "host": "Hf", "guest": "Mg", "share": 0.4, "nitrogen": 0}, "what": "one periodic stack of amorphous Hf₀.₆Mg₀.₄O₁.₆ and monolayer MoTe₂, with two interfaces", "formula": "Hf34Mg23Mo12H8O95Te24", "method": "A stack is periodic, with one perfect trigonal prismatic sheet of 12 formula units between the two faces of a film of the insulator. The film was melted and quenched alone by the learned potential PET-MAD, with every mass set to 25 u, and four hydrogens on each face, which extra anions balance (two H₂O in an oxide). Restraints kept it within 21 Å, the anions apart, and each hydrogen on an anion near its face. That potential, with D3's dispersion, laid the sheet on the film and set the stack's height. Then r²SCAN+rVV10 relaxed its atoms for up to about eight steps at Γ, and r²SCAN at one other k-point lined up the sheet and the film's middle by the potentials at their atoms. The insulator's edges are medians over 6 cells of the glass alone, which PET-MAD quenched and r²SCAN relaxed. They are from PBE0 with 1/ε∞ of exact exchange, in one snapshot of PET-MAD's zero-point and 300 K vibrations. The sheet is cut from the 2H crystal, as r²SCAN+rVV10 relaxes that. Its edges are the free sheet's in HSE06, each moved as spin–orbit coupling moves r²SCAN's. The code is our DFT code, but for the crystal, the spin–orbit shifts and the glass's ε∞, which are VASP's.", "check_against_measurements": {"summary": "This method failed its check, against 20 barriers for holes by photoemission on MoS₂ and WS₂ of one or more layers. A change of insulator was 1.31 eV off (root mean square), where 0.5 was allowed and predicting no change gives 1.28. The values were 1.0 eV off, and the worst, one each of TiO₂ and ZnO, 2.5 eV. Three changes of channel on silica were 0.95 eV off, against 0.57. Six conduction edges by internal photoemission were from 0.4 eV too low to 1.4 eV too high. These figures are from before hydrogen was tethered to the anions in the melt. The channel's gap, which the barrier for electrons subtracts, is unchecked, as are the density, the permittivity and the bonds.", "properties": {}}, "caveats": ["The barriers rest on the dipoles of the film's faces, which the potential and the assumed amount of hydrogen set, and the standard errors leave that out. The potential feels no long-range field, and nothing keeps a film unpolarised. So a stack's barriers are for the film's middle, between faces whose own can differ by 2 eV. An insulator that is grown on a sheet may meet it quite differently, and its screening of the sheet's gap isn't included.", "A stack has a gap if r²SCAN gives it over 0.3 eV at its one k-point. The others are averaged in, and the mean is unsound if they are the majority.", "By our own rule, a cell is partly crystallised if its cations' strongest Bragg peak is over half a perfect crystal's. Glassy ones have 0.15 to 0.4 of it, and some lie between.", "The hybrid's gaps of these glasses can miss those of real films by about 2 eV either way. Silica's is 9.9 eV against a measured 8.9 (Afanas'ev and Stesmans, 2000).", "The quick quench leaves defects in some films, such as molecules of water, or silicon with under four anions."], "this_stack": {"electron_barrier_ev": 2.608, "hole_barrier_ev": 2.255, "r2scan_gap_at_one_k_point_ev": 1.518}, "mean_of_all_stacks": {"electron_barrier_ev": 2.439, "hole_barrier_ev": 2.426, "percent_with_a_gap": 100.0}, "partly_crystallised": false, "strongest_bragg_peak_of_the_cations": 0.277, "closest_pair_across_without_hydrogen": {"atoms": "Te–O", "angstrom": 2.93}, "hydrogens_on_no_anion": 0, "quench_ps": 14.1, "structure_from_learned_potential": {"lattice_angstrom": [[12.271, 0.0, 0.0], [-6.135, 10.627, 0.0], [0.0, 0.0, 25.409]], "sites_fractional": [["Mo", 0.1517, 0.665, 0.0697], ["Te", 0.8195, 0.3294, 0.9976], ["Te", 0.8192, 0.3299, 0.1389], ["Mo", 0.3178, 0.9961, 0.0696], ["Te", 0.9855, 0.6643, 0.9981], ["Te", 0.9838, 0.6618, 0.1401], ["Mo", 0.1504, 0.1616, 0.0696], ["Te", 0.8185, 0.8299, 0.9991], ["Te", 0.8173, 0.8295, 0.1402], ["Mo", 0.3199, 0.4992, 0.0695], ["Te", 0.9835, 0.1614, 0.9989], ["Te", 0.9852, 0.1639, 0.1399], ["Mo", 0.4846, 0.8293, 0.0693], ["Te", 0.1534, 0.5003, 0.9991], ["Te", 0.1527, 0.4973, 0.1394], ["Mo", 0.4876, 0.3305, 0.0693], ["Te", 0.1489, 0.9934, 0.9996], ["Te", 0.1517, 0.9963, 0.1407], ["Mo", 0.6513, 0.6627, 0.0693], ["Te", 0.3191, 0.3304, 0.0012], ["Te", 0.3191, 0.3301, 0.1396], ["Mo", 0.8178, 0.9963, 0.0697], ["Te", 0.4853, 0.6636, 0.998], ["Te", 0.4857, 0.6638, 0.1402], ["Mo", 0.6524, 0.1628, 0.0685], ["Te", 0.3181, 0.8297, 0.9985], ["Te", 0.3186, 0.8302, 0.1405], ["Mo", 0.8186, 0.4969, 0.0684], ["Te", 0.4849, 0.1624, 0.9984], ["Te", 0.4867, 0.1633, 0.1392], ["Mo", 0.9843, 0.8289, 0.0702], ["Te", 0.6517, 0.4969, 0.9977], ["Te", 0.6529, 0.4967, 0.1397], ["Mo", 0.9863, 0.3307, 0.0689], ["Te", 0.6511, 0.9947, 0.9982], ["Te", 0.6513, 0.9969, 0.1396], ["Hf", 0.6138, 0.9825, 0.4091], ["Mg", 0.2452, 0.9425, 0.2904], ["O", 0.3983, 0.945, 0.3183], ["O", 0.2811, 0.8965, 0.7366], ["O", 0.7338, 0.6822, 0.5673], ["O", 0.9062, 0.1293, 0.7309], ["O", 0.4457, 0.8148, 0.3917], ["Mg", 0.2858, 0.3191, 0.8853], ["Mg", 0.425, 0.3829, 0.3568], ["Mg", 0.4392, 0.5009, 0.4697], ["O", 0.9002, 0.7117, 0.7587], ["Hf", 0.7137, 0.0134, 0.7354], ["O", 0.0007, 0.1285, 0.3478], ["O", 0.1239, 0.3256, 0.4201], ["Hf", 0.9922, 0.1976, 0.6578], ["O", 0.9484, 0.0454, 0.6197], ["Hf", 0.6269, 0.6005, 0.8475], ["O", 0.4719, 0.4236, 0.8664], ["O", 0.0729, 0.9094, 0.5272], ["O", 0.9611, 0.3065, 0.3072], ["Mg", 0.6484, 0.7002, 0.3962], ["O", 0.6856, 0.3172, 0.6228], ["O", 0.1149, 0.7782, 0.6438], ["Mg", 0.9794, 0.3297, 0.4521], ["Hf", 0.2299, 0.6427, 0.5033], ["O", 0.2483, 0.268, 0.3329], ["O", 0.3914, 0.9944, 0.5876], ["Hf", 0.445, 0.3075, 0.8027], ["Hf", 0.5628, 0.5666, 0.6009], ["O", 0.2241, 0.5604, 0.5738], ["O", 0.1952, 0.0279, 0.651], ["O", 0.2788, 0.6546, 0.7944], ["O", 0.9193, 0.4098, 0.3999], ["O", 0.7827, 0.7593, 0.6793], ["Hf", 0.9509, 0.7735, 0.6837], ["O", 0.491, 0.6758, 0.7353], ["Mg", 0.9492, 0.5575, 0.4513], ["O", 0.918, 0.4025, 0.7372], ["Hf", 0.4555, 0.0236, 0.7658], ["O", 0.9776, 0.9236, 0.3956], ["Hf", 0.7872, 0.8654, 0.6097], ["Mg", 0.2812, 0.4528, 0.6008], ["Hf", 0.119, 0.3222, 0.3448], ["O", 0.902, 0.6194, 0.5166], ["O", 0.4199, 0.8973, 0.8236], ["Hf", 0.3397, 0.6224, 0.3927], ["O", 0.1688, 0.7357, 0.5503], ["O", 0.3834, 0.3196, 0.4623], ["Hf", 0.74, 0.4902, 0.3572], ["O", 0.4055, 0.8005, 0.5169], ["Mg", 0.5824, 0.8403, 0.5299], ["O", 0.044, 0.6195, 0.8094], ["Hf", 0.471, 0.7666, 0.7981], ["O", 0.0461, 0.4872, 0.4962], ["O", 0.3813, 0.1203, 0.8019], ["O", 0.576, 0.7447, 0.5974], ["O", 0.7768, 0.6776, 0.3583], ["O", 0.6978, 0.9074, 0.7936], ["O", 0.987, 0.5095, 0.6072], ["O", 0.4207, 0.3224, 0.7256], ["O", 0.3247, 0.5649, 0.4664], ["O", 0.4704, 0.1741, 0.5077], ["O", 0.1493, 0.3441, 0.9063], ["Hf", 0.3006, 0.8666, 0.3875], ["O", 0.5992, 0.4976, 0.6646], ["Mg", 0.8597, 0.9341, 0.8233], ["O", 0.2687, 0.0213, 0.3695], ["Hf", 0.9459, 0.7116, 0.8309], ["Mg", 0.2782, 0.1984, 0.679], ["O", 0.2656, 0.1489, 0.893], ["O", 0.4097, 0.2766, 0.6219], ["O", 0.5823, 0.4631, 0.3132], ["O", 0.5306, 0.6872, 0.8506], ["O", 0.8092, 0.2752, 0.5295], ["Hf", 0.8204, 0.2565, 0.3553], ["O", 0.482, 0.0555, 0.4105], ["Hf", 0.3962, 0.2824, 0.5436], ["Mg", 0.8713, 0.006, 0.3943], ["O", 0.6181, 0.3126, 0.8264], ["O", 0.6557, 0.1313, 0.762], ["Mg", 0.6648, 0.2927, 0.5465], ["O", 0.8851, 0.2729, 0.6358], ["Mg", 0.7318, 0.5699, 0.7212], ["O", 0.0772, 0.9303, 0.3025], ["O", 0.6545, 0.085, 0.3409], ["O", 0.9913, 0.2298, 0.5108], ["O", 0.4593, 0.5544, 0.3829], ["O", 0.0224, 0.7408, 0.423], ["O", 0.6958, 0.8783, 0.4016], ["Hf", 0.0777, 0.1815, 0.7767], ["O", 0.2543, 0.2579, 0.8091], ["O", 0.3925, 0.1236, 0.2713], ["Hf", 0.5524, 0.3014, 0.6721], ["O", 0.8733, 0.5949, 0.6681], ["O", 0.1804, 0.108, 0.4355], ["O", 0.9532, 0.8458, 0.6111], ["Hf", 0.3672, 0.1481, 0.4349], ["Hf", 0.0192, 0.7543, 0.5639], ["O", 0.1087, 0.325, 0.6059], ["O", 0.6174, 0.6339, 0.468], ["Hf", 0.8528, 0.4157, 0.6661], ["Hf", 0.1726, 0.6459, 0.629], ["Mg", 0.4755, 0.5118, 0.7163], ["O", 0.6034, 0.007, 0.4903], ["O", 0.4178, 0.5567, 0.6494], ["Mg", 0.7987, 0.1083, 0.5113], ["O", 0.864, 0.3445, 0.8538], ["Hf", 0.9743, 0.7705, 0.3533], ["O", 0.2824, 0.9429, 0.4633], ["Hf", 0.7237, 0.5751, 0.5017], ["O", 0.6867, 0.9201, 0.6645], ["O", 0.1201, 0.8525, 0.8426], ["O", 0.4132, 0.4611, 0.5512], ["Mg", 0.0933, 0.0277, 0.5864], ["Hf", 0.0987, 0.5163, 0.7682], ["Mg", 0.0787, 0.585, 0.334], ["O", 0.5131, 0.8958, 0.7295], ["O", 0.1571, 0.7739, 0.3327], ["Mg", 0.1442, 0.2244, 0.4807], ["O", 0.0401, 0.0092, 0.7907], ["Hf", 0.4225, 0.9739, 0.5153], ["O", 0.9406, 0.122, 0.8434], ["O", 0.6078, 0.4252, 0.5432], ["O", 0.1459, 0.2302, 0.7024], ["O", 0.4524, 0.1123, 0.6914], ["O", 0.037, 0.5152, 0.2577], ["O", 0.6966, 0.3101, 0.3307], ["Hf", 0.5104, 0.1308, 0.3341], ["Hf", 0.4966, 0.7653, 0.6685], ["O", 0.7528, 0.4943, 0.435], ["O", 0.3508, 0.7866, 0.6465], ["O", 0.5957, 0.5267, 0.7769], ["Mg", 0.0954, 0.9153, 0.4539], ["O", 0.2035, 0.5197, 0.3403], ["Hf", 0.995, 0.2877, 0.8698], ["Hf", 0.3006, 0.9477, 0.6579], ["O", 0.7006, 0.386, 0.7224], ["O", 0.7613, 0.9446, 0.5441], ["Hf", 0.986, 0.3642, 0.5627], ["O", 0.0811, 0.3551, 0.8013], ["O", 0.9129, 0.584, 0.3296], ["O", 0.4736, 0.2557, 0.3757], ["O", 0.7782, 0.5468, 0.862], ["O", 0.2132, 0.1824, 0.545], ["O", 0.8136, 0.1382, 0.4194], ["Mg", 0.7578, 0.3125, 0.7807], ["O", 0.8109, 0.7642, 0.8504], ["Mg", 0.1973, 0.0354, 0.8302], ["O", 0.1515, 0.554, 0.6946], ["O", 0.2164, 0.6838, 0.4229], ["Mg", 0.227, 0.7886, 0.8078], ["Hf", 0.1281, 0.0718, 0.3548], ["H", 0.0007, 0.4248, 0.2681], ["H", 0.9667, 0.5234, 0.246], ["H", 0.6006, 0.5417, 0.2974], ["H", 0.3901, 0.196, 0.2585], ["H", 0.8704, 0.4203, 0.8682], ["H", 0.5988, 0.2563, 0.8557], ["H", 0.732, 0.4571, 0.8529], ["H", 0.3056, 0.124, 0.919]]}, "structure_after_r2scan": {"lattice_angstrom": [[12.271, 0.0, 0.0], [-6.135, 10.627, 0.0], [0.0, 0.0, 25.409]], "sites_fractional": [["Mo", 0.1316, 0.7487, 0.0705], ["Te", 0.7979, 0.4168, 0.0015], ["Te", 0.8008, 0.4188, 0.1427], ["Mo", 0.297, 0.0842, 0.0725], ["Te", 0.9648, 0.7507, 0.0004], ["Te", 0.9666, 0.7492, 0.1426], ["Mo", 0.1311, 0.2489, 0.0718], ["Te", 0.7986, 0.9174, 0.0015], ["Te", 0.7977, 0.9161, 0.1435], ["Mo", 0.3002, 0.5849, 0.0704], ["Te", 0.9618, 0.2481, 0.0021], ["Te", 0.9655, 0.2516, 0.1426], ["Mo", 0.4658, 0.9177, 0.0724], ["Te", 0.133, 0.5828, 0.9989], ["Te", 0.1355, 0.5852, 0.1414], ["Mo", 0.4706, 0.4194, 0.073], ["Te", 0.1281, 0.0809, 0.0017], ["Te", 0.1308, 0.0836, 0.1437], ["Mo", 0.6317, 0.7503, 0.0719], ["Te", 0.3036, 0.4159, 0.0029], ["Te", 0.2997, 0.4179, 0.142], ["Mo", 0.7961, 0.0826, 0.073], ["Te", 0.4669, 0.7528, 0.0003], ["Te", 0.4646, 0.7494, 0.1426], ["Mo", 0.6329, 0.2491, 0.0731], ["Te", 0.2995, 0.9186, 0.0012], ["Te", 0.2957, 0.9153, 0.1424], ["Mo", 0.7988, 0.5849, 0.0716], ["Te", 0.468, 0.2515, 0.0028], ["Te", 0.4656, 0.2508, 0.1434], ["Mo", 0.9646, 0.9159, 0.0728], ["Te", 0.6329, 0.5852, 0.0004], ["Te", 0.6348, 0.5862, 0.1435], ["Mo", 0.9673, 0.4191, 0.0714], ["Te", 0.6316, 0.0835, 0.0015], ["Te", 0.631, 0.0825, 0.1445], ["Hf", 0.6201, 0.9637, 0.4078], ["Mg", 0.2533, 0.9214, 0.2881], ["O", 0.4054, 0.9239, 0.3168], ["O", 0.2839, 0.8759, 0.7362], ["O", 0.7348, 0.6604, 0.5663], ["O", 0.909, 0.1092, 0.7317], ["O", 0.4519, 0.795, 0.391], ["Mg", 0.2902, 0.3094, 0.8858], ["Mg", 0.4311, 0.3635, 0.3526], ["Mg", 0.4449, 0.4795, 0.4682], ["O", 0.9056, 0.6992, 0.7577], ["Hf", 0.7161, 0.9948, 0.7354], ["O", 0.0069, 0.1063, 0.346], ["O", 0.1283, 0.3014, 0.4182], ["Hf", 0.995, 0.1762, 0.6583], ["O", 0.9508, 0.0243, 0.6198], ["Hf", 0.6306, 0.5831, 0.8478], ["O", 0.4772, 0.4082, 0.8678], ["O", 0.0812, 0.8917, 0.5256], ["O", 0.9655, 0.2817, 0.3055], ["Mg", 0.6548, 0.6812, 0.3948], ["O", 0.689, 0.2972, 0.6231], ["O", 0.1183, 0.7573, 0.6417], ["Mg", 0.9872, 0.3106, 0.4505], ["Hf", 0.2335, 0.6196, 0.5014], ["O", 0.2542, 0.2471, 0.3298], ["O", 0.3938, 0.9708, 0.5866], ["Hf", 0.4462, 0.289, 0.8039], ["Hf", 0.5652, 0.5459, 0.6008], ["O", 0.2267, 0.5374, 0.5722], ["O", 0.1989, 0.0071, 0.65], ["O", 0.2811, 0.6342, 0.7939], ["O", 0.9324, 0.3944, 0.3968], ["O", 0.784, 0.7361, 0.6777], ["Hf", 0.9538, 0.7522, 0.6818], ["O", 0.4936, 0.6566, 0.7352], ["Mg", 0.9522, 0.5369, 0.4507], ["O", 0.9194, 0.382, 0.7377], ["Hf", 0.458, 0.0045, 0.7659], ["O", 0.9853, 0.903, 0.3934], ["Hf", 0.7902, 0.8447, 0.6093], ["Mg", 0.2845, 0.4304, 0.6], ["Hf", 0.1245, 0.2994, 0.343], ["O", 0.9071, 0.603, 0.5152], ["O", 0.422, 0.8781, 0.8235], ["Hf", 0.3466, 0.6019, 0.3911], ["O", 0.1741, 0.7151, 0.5478], ["O", 0.3905, 0.2987, 0.4619], ["Hf", 0.7451, 0.4711, 0.3558], ["O", 0.4092, 0.7777, 0.5149], ["Mg", 0.5863, 0.8178, 0.5286], ["O", 0.0454, 0.6017, 0.8073], ["Hf", 0.4731, 0.747, 0.7979], ["O", 0.0485, 0.4663, 0.4951], ["O", 0.3827, 0.1014, 0.8017], ["O", 0.5793, 0.725, 0.5971], ["O", 0.7823, 0.6581, 0.3565], ["O", 0.7012, 0.8905, 0.7938], ["O", 0.9898, 0.489, 0.606], ["O", 0.4243, 0.301, 0.7263], ["O", 0.3291, 0.5423, 0.4644], ["O", 0.474, 0.1513, 0.5071], ["O", 0.152, 0.3343, 0.9067], ["Hf", 0.3065, 0.8455, 0.3855], ["O", 0.6015, 0.477, 0.6647], ["Mg", 0.8635, 0.9185, 0.8245], ["O", 0.2778, 0.0029, 0.3668], ["Hf", 0.9488, 0.6954, 0.83], ["Mg", 0.2819, 0.1772, 0.6791], ["O", 0.276, 0.1389, 0.893], ["O", 0.4144, 0.2571, 0.6215], ["O", 0.5891, 0.4432, 0.3098], ["O", 0.5333, 0.6691, 0.8507], ["O", 0.8126, 0.2534, 0.53], ["Hf", 0.8271, 0.2369, 0.354], ["O", 0.4896, 0.0376, 0.4085], ["Hf", 0.401, 0.2611, 0.543], ["Mg", 0.8785, 0.9856, 0.3928], ["O", 0.6201, 0.2936, 0.8274], ["O", 0.6573, 0.1123, 0.7626], ["Mg", 0.6682, 0.2705, 0.5466], ["O", 0.8894, 0.2531, 0.6361], ["Mg", 0.7345, 0.5514, 0.721], ["O", 0.085, 0.9102, 0.3], ["O", 0.6612, 0.0654, 0.3395], ["O", 0.9968, 0.2102, 0.5097], ["O", 0.466, 0.5343, 0.3808], ["O", 0.0279, 0.7191, 0.4205], ["O", 0.7025, 0.8596, 0.4002], ["Hf", 0.0815, 0.1655, 0.7773], ["O", 0.2594, 0.2474, 0.8095], ["O", 0.4031, 0.1019, 0.2679], ["Hf", 0.5562, 0.2816, 0.6726], ["O", 0.877, 0.5737, 0.6682], ["O", 0.188, 0.0877, 0.4333], ["O", 0.9555, 0.8244, 0.6093], ["Hf", 0.3753, 0.1294, 0.4334], ["Hf", 0.0264, 0.7368, 0.5622], ["O", 0.1115, 0.3027, 0.6061], ["O", 0.6229, 0.6131, 0.4664], ["Hf", 0.8564, 0.3952, 0.6658], ["Hf", 0.1759, 0.6247, 0.6271], ["Mg", 0.4778, 0.4919, 0.7163], ["O", 0.6071, 0.9857, 0.4889], ["O", 0.4206, 0.5372, 0.6489], ["Mg", 0.803, 0.088, 0.5104], ["O", 0.8637, 0.3256, 0.857], ["Hf", 0.9803, 0.7502, 0.351], ["O", 0.2884, 0.9217, 0.4607], ["Hf", 0.7275, 0.5543, 0.5013], ["O", 0.6905, 0.8997, 0.6649], ["O", 0.1235, 0.8334, 0.8438], ["O", 0.4178, 0.4403, 0.5504], ["Mg", 0.0971, 0.0086, 0.5856], ["Hf", 0.1007, 0.4983, 0.7675], ["Mg", 0.0834, 0.5614, 0.3395], ["O", 0.5157, 0.8769, 0.7293], ["O", 0.1632, 0.7528, 0.3313], ["Mg", 0.149, 0.2021, 0.4793], ["O", 0.0463, 0.9947, 0.7926], ["Hf", 0.4246, 0.9505, 0.5143], ["O", 0.9474, 0.1062, 0.8461], ["O", 0.6121, 0.4033, 0.542], ["O", 0.1493, 0.2092, 0.7028], ["O", 0.4553, 0.0913, 0.691], ["O", 0.0371, 0.4965, 0.2611], ["O", 0.7041, 0.2916, 0.3299], ["Hf", 0.5175, 0.1109, 0.3325], ["Hf", 0.5003, 0.7467, 0.6683], ["O", 0.7578, 0.4738, 0.4335], ["O", 0.3532, 0.7656, 0.6461], ["O", 0.5984, 0.5085, 0.7773], ["Mg", 0.1014, 0.8942, 0.4522], ["O", 0.2102, 0.4965, 0.3397], ["Hf", 0.9975, 0.2725, 0.8701], ["Hf", 0.304, 0.9263, 0.6576], ["O", 0.7032, 0.367, 0.7229], ["O", 0.7656, 0.9226, 0.5428], ["Hf", 0.9894, 0.3426, 0.5624], ["O", 0.0821, 0.3376, 0.801], ["O", 0.9174, 0.5635, 0.328], ["O", 0.4793, 0.2367, 0.3735], ["O", 0.7827, 0.5296, 0.8609], ["O", 0.218, 0.1629, 0.544], ["O", 0.8201, 0.1206, 0.4184], ["Mg", 0.7599, 0.2942, 0.7815], ["O", 0.8154, 0.7482, 0.8511], ["Mg", 0.2005, 0.0161, 0.832], ["O", 0.1519, 0.535, 0.6937], ["O", 0.2199, 0.6599, 0.4203], ["Mg", 0.2288, 0.7691, 0.8071], ["Hf", 0.1361, 0.0512, 0.3525], ["H", 0.0039, 0.4055, 0.2688], ["H", 0.9634, 0.5057, 0.259], ["H", 0.6084, 0.5215, 0.2934], ["H", 0.4038, 0.176, 0.2549], ["H", 0.8616, 0.3947, 0.8742], ["H", 0.6037, 0.2384, 0.8571], ["H", 0.7358, 0.4399, 0.8519], ["H", 0.3246, 0.1198, 0.9172]]}, "definitions": "The barrier for holes is the channel's valence edge less the insulator's, and that for electrons is the insulator's conduction edge less the channel's. By our own rule, the glass's valence edge passes over one filled level for every 20 anions, which in oxides usually puts it 0.2 to 0.7 eV under the highest, and with nitrogen can put it further. Its conduction edge passes over up to as many empty levels that are spread over fewer than ten atoms.", "run_times": ["r²SCAN and HSE06 on the channel in our DFT code, 2 runs (3 to 12 atoms): 17 to 235 s each on 16 vCPUs (AMD EPYC, Intel Xeon).", "melt, quench and vibrations of the glass with PET-MAD, 6 runs (104 atoms): 1,534 to 2,556 s each on 4 vCPUs (AMD EPYC).", "r²SCAN relaxation of the glass in our DFT code, 6 runs (104 atoms): 89 to 651 s each on 16 vCPUs (AMD EPYC, Intel Xeon).", "levels of the glass in our DFT code, once with HSE06 and twice with dielectric-dependent PBE0, 6 runs (104 atoms): 507 to 1,567 s each on 16 vCPUs (AMD EPYC, Intel Xeon).", "melt and quench of the film with PET-MAD, 16 runs (160 atoms): 1,097 to 3,594 s each on 4 vCPUs (AMD EPYC, Intel Xeon).", "relaxation of the sheet on the film with PET-MAD and D3, 16 runs (196 atoms): 483 to 743 s each on 4 vCPUs (AMD EPYC).", "r²SCAN+rVV10 relaxation of the stack in our DFT code, 16 runs (196 atoms): 129 to 332 s each on 16 vCPUs (AMD EPYC, Intel Xeon)."]}